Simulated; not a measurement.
{"series": "Wet etching of Ga(OH)₂(H₂O)–AsH₂, with no further water molecules", "what_changes": "the etchant", "about": "These values are gathered from the members' own records, and the series may have further members that aren't given here. A pair of members is compared in the methods that have both. The methods disagree on it if two put it in opposite orders, each by more than any stated margin, and it's otherwise too close to tell if one is within that margin. Signs are counted likewise. A percentage is null where the mean size is within the margin. Agreement between methods doesn't show that they're right.", "quantities": [{"quantity": "the free-energy barrier at 25 °C, in kJ/mol, as the largest rise from the separate reactants, their complex or an intermediate", "methods_and_checks": ["Each cluster is a free molecule, whose name gives the bond that breaks after a dash, or as atoms 1 and 2 of its SMILES, and one step's rate isn't a film's etch rate. The functionals' values are def2-TZVPD single points by PySCF 2.15.1, in SMD water unless another continuum is named, on B3LYP-D4's structures, which a learned potential proposed, and with B3LYP-D4's vibrations. Any CCSD(T) is Psi4 1.11's DLPNO, with MP2's correction to the basis limit and ωB97M-V's solvation. The separate reactants are the cluster alone, and the etchant with its waters, each at 1 mol/L but for water, which is pure. Every method's barrier is along the path whose top is the lowest found by ωB97M-V, though it may start from a minimum beside that path, and every method's highest free energy is on that same path, which needn't be the lowest by the other methods. These calculations missed their check against measurements. ωB97M-V's barriers are 13 kJ/mol (17%) off on average for molecules in water, and order 49 of 53 clearly different pairs rightly, but its differences are about as far off as the measured ones are large. Against films' etch rates it's 27 kJ/mol (30%) off for Si, Ge and their compounds, and 44 (54%) too low for metals' oxides. It orders only 24 of 35 clear pairs of films rightly, and wrongly makes nitride faster than silica in dilute HF, and Ge slower than Si in H₂O₂.", "A metal starts with at most four neighbours here, fewer than it has in many solids, and so may react far more easily than its film. Its levels include its uptake of water, which is taken to be fast, so they aren't like for like with a nonmetal's. It can take up only the case's own few waters, which it shares with any second metal, so it may still have too few.", {"for": ["OH⁻", "H₃O⁺ (hydrolysis)"], "about": "The continuum alone hydrates a small ion too weakly, so with few waters the separate reactants lie too high, by tens of kJ/mol where there are none, and the levels above them are too low. The barrier can still be much higher, with so little water to carry a proton or hydrate the group that leaves."}, {"for": ["OH⁻", "H₃O⁺ (hydrolysis)"], "about": "Water's own path also runs in such a bath, so a barrier above water's doesn't mean that this etchant slows the step."}, {"for": ["H₂O₂, as an oxidant"], "about": "In our oxidations by peroxides, ωB97M-V is on average 14 kJ/mol (about 12% of the barrier) above CCSD(T) at 100 highest saddles whose O–O is over 1.7 Å, by up to 49, but on average level with it at 292 shorter ones. So a barrier with a long O–O is probably too high, and its choice between two mechanisms with unlike O–O lengths is unreliable."}, {"for": ["H₂O₂, as an oxidant"], "about": "The products' complex is the lowest oxidised form that was found, which may lie further steps beyond the last saddle."}], "members": [{"member": "water", "note": "Hydrolysis.", "ωB97M-V": 98.1, "PBE0-D3(BJ)": 81.9, "r²SCAN-D4": 76.3, "LC-ωPBE-D3(BJ)": 84.0, "CCSD(T)": 107.4, "ωB97M-V in C-PCM": 103.3}, {"member": "OH⁻", "note": "Hydrolysis.", "ωB97M-V": 95.1, "PBE0-D3(BJ)": 98.6, "r²SCAN-D4": 95.0, "LC-ωPBE-D3(BJ)": 102.4, "CCSD(T)": 99.7, "ωB97M-V in C-PCM": 91.0}, {"member": "H₃O⁺ (hydrolysis)", "note": "Hydrolysis.", "ωB97M-V": 79.1, "PBE0-D3(BJ)": 69.5, "r²SCAN-D4": 66.3, "LC-ωPBE-D3(BJ)": 62.6, "CCSD(T)": 84.7, "ωB97M-V in C-PCM": 91.3}, {"member": "HF", "note": "Binding first. Its record lists a doubt.", "ωB97M-V": 88.3, "PBE0-D3(BJ)": 77.5, "r²SCAN-D4": 74.0, "LC-ωPBE-D3(BJ)": 72.3, "CCSD(T)": 94.9, "ωB97M-V in C-PCM": 100.6}, {"member": "H₃PO₄", "note": "Binding first.", "ωB97M-V": 74.2, "PBE0-D3(BJ)": 63.1, "r²SCAN-D4": 60.9, "LC-ωPBE-D3(BJ)": 57.5, "ωB97M-V in C-PCM": 85.6}, {"member": "H₂O₂, as an oxidant", "note": "Oxidation in several steps. Its record lists a doubt.", "ωB97M-V": 125.6, "PBE0-D3(BJ)": 102.2, "r²SCAN-D4": 65.5, "LC-ωPBE-D3(BJ)": 145.8, "ωB97M-V in C-PCM": 123.9}]}, {"quantity": "the path's highest free energy above the separate reactants at 25 °C, in kJ/mol", "methods_and_checks": ["Each cluster is a free molecule, whose name gives the bond that breaks after a dash, or as atoms 1 and 2 of its SMILES, and one step's rate isn't a film's etch rate. The functionals' values are def2-TZVPD single points by PySCF 2.15.1, in SMD water unless another continuum is named, on B3LYP-D4's structures, which a learned potential proposed, and with B3LYP-D4's vibrations. Any CCSD(T) is Psi4 1.11's DLPNO, with MP2's correction to the basis limit and ωB97M-V's solvation. The separate reactants are the cluster alone, and the etchant with its waters, each at 1 mol/L but for water, which is pure. Every method's barrier is along the path whose top is the lowest found by ωB97M-V, though it may start from a minimum beside that path, and every method's highest free energy is on that same path, which needn't be the lowest by the other methods. These calculations missed their check against measurements. ωB97M-V's barriers are 13 kJ/mol (17%) off on average for molecules in water, and order 49 of 53 clearly different pairs rightly, but its differences are about as far off as the measured ones are large. Against films' etch rates it's 27 kJ/mol (30%) off for Si, Ge and their compounds, and 44 (54%) too low for metals' oxides. It orders only 24 of 35 clear pairs of films rightly, and wrongly makes nitride faster than silica in dilute HF, and Ge slower than Si in H₂O₂.", "A metal starts with at most four neighbours here, fewer than it has in many solids, and so may react far more easily than its film. Its levels include its uptake of water, which is taken to be fast, so they aren't like for like with a nonmetal's. It can take up only the case's own few waters, which it shares with any second metal, so it may still have too few.", {"for": ["OH⁻", "H₃O⁺ (hydrolysis)"], "about": "The continuum alone hydrates a small ion too weakly, so with few waters the separate reactants lie too high, by tens of kJ/mol where there are none, and the levels above them are too low. The barrier can still be much higher, with so little water to carry a proton or hydrate the group that leaves."}, {"for": ["OH⁻", "H₃O⁺ (hydrolysis)"], "about": "Water's own path also runs in such a bath, so a barrier above water's doesn't mean that this etchant slows the step."}, {"for": ["H₂O₂, as an oxidant"], "about": "In our oxidations by peroxides, ωB97M-V is on average 14 kJ/mol (about 12% of the barrier) above CCSD(T) at 100 highest saddles whose O–O is over 1.7 Å, by up to 49, but on average level with it at 292 shorter ones. So a barrier with a long O–O is probably too high, and its choice between two mechanisms with unlike O–O lengths is unreliable."}, {"for": ["H₂O₂, as an oxidant"], "about": "The products' complex is the lowest oxidised form that was found, which may lie further steps beyond the last saddle."}], "members": [{"member": "water", "ωB97M-V": 98.1, "PBE0-D3(BJ)": 81.9, "r²SCAN-D4": 76.3, "LC-ωPBE-D3(BJ)": 84.0, "CCSD(T)": 107.4, "ωB97M-V in C-PCM": 103.3}, {"member": "OH⁻", "ωB97M-V": 1.8, "PBE0-D3(BJ)": 0.5, "r²SCAN-D4": -6.5, "LC-ωPBE-D3(BJ)": 6.9, "CCSD(T)": 4.8, "ωB97M-V in C-PCM": -38.5}, {"member": "H₃O⁺ (hydrolysis)", "ωB97M-V": 15.6, "PBE0-D3(BJ)": 0.5, "r²SCAN-D4": 2.1, "LC-ωPBE-D3(BJ)": 0.9, "CCSD(T)": 23.2, "ωB97M-V in C-PCM": 13.0}, {"member": "HF", "ωB97M-V": 50.5, "PBE0-D3(BJ)": 36.4, "r²SCAN-D4": 28.6, "LC-ωPBE-D3(BJ)": 36.1, "CCSD(T)": 64.5, "ωB97M-V in C-PCM": 58.4}, {"member": "H₃PO₄", "ωB97M-V": 25.8, "PBE0-D3(BJ)": 4.9, "r²SCAN-D4": 3.4, "LC-ωPBE-D3(BJ)": 6.5, "ωB97M-V in C-PCM": 31.8}, {"member": "H₂O₂, as an oxidant", "ωB97M-V": 125.6, "PBE0-D3(BJ)": 102.2, "r²SCAN-D4": 65.5, "LC-ωPBE-D3(BJ)": 145.8, "ωB97M-V in C-PCM": 123.9}]}, {"quantity": "the free energy of the whole reaction with the neutral reagent, between separate molecules with no explicit water at 25 °C, in kJ/mol", "methods_and_checks": ["Each cluster is a free molecule, whose name gives the bond that breaks after a dash, or as atoms 1 and 2 of its SMILES, and one step's rate isn't a film's etch rate. The functionals' values are def2-TZVPD single points by PySCF 2.15.1, in SMD water unless another continuum is named, on B3LYP-D4's structures, which a learned potential proposed, and with B3LYP-D4's vibrations. Any CCSD(T) is Psi4 1.11's DLPNO, with MP2's correction to the basis limit and ωB97M-V's solvation. The separate reactants are the cluster alone, and the etchant with its waters, each at 1 mol/L but for water, which is pure.", "Against eight measured equilibria, ωB97M-V's net reactions are 28 kJ/mol (109%) too favourable for the four in which HF replaces a borate's OH, and 6 (47%) off on average for the rest.", {"for": ["HF"], "about": "Against the NBS tables (Wagman et al., J. Phys. Chem. Ref. Data 11, Suppl. 2, 1982), ωB97M-V in SMD hydrates a lone HF 14 kJ/mol (43%) too weakly, and a water 4 kJ/mol (16%) too strongly, which by itself makes the side with HF too high."}], "members": [{"member": "water", "ωB97M-V": -3.9, "PBE0-D3(BJ)": 5.7, "r²SCAN-D4": -3.4, "LC-ωPBE-D3(BJ)": -3.9, "CCSD(T)": -2.5, "ωB97M-V in C-PCM": -4.3}, {"member": "HF", "ωB97M-V": -44.9, "PBE0-D3(BJ)": -34.4, "r²SCAN-D4": -46.0, "LC-ωPBE-D3(BJ)": -45.8, "CCSD(T)": -40.4, "ωB97M-V in C-PCM": -43.2}, {"member": "H₃PO₄", "ωB97M-V": -39.3, "PBE0-D3(BJ)": -33.2, "r²SCAN-D4": -40.7, "LC-ωPBE-D3(BJ)": -42.1, "CCSD(T)": -36.9, "ωB97M-V in C-PCM": -44.6}, {"member": "H₂O₂, as an oxidant", "note": "The form of [OH][Ga]([OH])(<-[OH2])[O][AsH2] that is used has OH(As)(Ga) and OH(Ga) in place of the named form's O(As)(Ga) and OH₂(Ga), since none was found that is clearly lower by ωB97M-V.", "ωB97M-V": -310.3, "PBE0-D3(BJ)": -292.1, "r²SCAN-D4": -298.9, "LC-ωPBE-D3(BJ)": -309.0, "CCSD(T)": -316.4, "ωB97M-V in C-PCM": -293.4}], "agreement": {"margin": 4.0, "all methods": {"on_each_member's_sign": {"agree": 3, "disagree": 1}, "on_each_pair's_order": {"agree": 5, "disagree": 0, "too_close_to_tell": 1}}, "PBE0-D3(BJ) against ωB97M-V": {"on_each_member's_sign": {"agree": 3, "disagree": 0, "too_close_to_tell": 1}, "on_each_pair's_order": {"agree": 5, "disagree": 0, "too_close_to_tell": 1}, "mean_difference": 11.1, "mean_absolute_difference_as_percent_of_the_mean_size": 11.1, "mean_absolute_difference_in_changes_between_members_as_percent_of_their_mean_size": 4.0}, "r²SCAN-D4 against ωB97M-V": {"on_each_member's_sign": {"agree": 3, "disagree": 0, "too_close_to_tell": 1}, "on_each_pair's_order": {"agree": 6, "disagree": 0}, "mean_difference": 2.35, "mean_absolute_difference_as_percent_of_the_mean_size": 3.6, "mean_absolute_difference_in_changes_between_members_as_percent_of_their_mean_size": 4.3}, "LC-ωPBE-D3(BJ) against ωB97M-V": {"on_each_member's_sign": {"agree": 3, "disagree": 0, "too_close_to_tell": 1}, "on_each_pair's_order": {"agree": 5, "disagree": 0, "too_close_to_tell": 1}, "mean_difference": -0.6, "mean_absolute_difference_as_percent_of_the_mean_size": 1.3, "mean_absolute_difference_in_changes_between_members_as_percent_of_their_mean_size": 1.4}, "CCSD(T) against ωB97M-V": {"on_each_member's_sign": {"agree": 3, "disagree": 0, "too_close_to_tell": 1}, "on_each_pair's_order": {"agree": 5, "disagree": 0, "too_close_to_tell": 1}, "mean_difference": 0.55, "mean_absolute_difference_as_percent_of_the_mean_size": 3.6, "mean_absolute_difference_in_changes_between_members_as_percent_of_their_mean_size": 3.5}, "ωB97M-V in C-PCM against ωB97M-V": {"on_each_member's_sign": {"agree": 3, "disagree": 0, "too_close_to_tell": 1}, "on_each_pair's_order": {"agree": 5, "disagree": 0, "too_close_to_tell": 1}, "mean_difference": 3.23, "mean_absolute_difference_as_percent_of_the_mean_size": 6.1, "mean_absolute_difference_in_changes_between_members_as_percent_of_their_mean_size": 7.4}}}]}